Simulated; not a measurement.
{"formula": "Ag3P2O7", "space_group": "Imma", "property": "orbital make-up of the electronic states", "method": {"name": "r²SCAN, with Löwdin's projections of the states", "program": "our DFT code", "known_error": "In our tests on 61 crystals, our DFT code and VASP agreed within 0.05 eV on a centre and 1 point on a share nine times in ten, but another choice of orbitals often changes a share by 10 to 60% of itself, and typically moves a centre by 0.1 eV, or by 0.3 for an early metal's d and 0.7 for a metal's p."}, "notes": ["Our DFT code projects the states on free atoms' orbitals, made orthogonal by Löwdin's method, and our own script averages over energy, so counts and shares are approximate.", "A shell's centre is the mean energy of the middle 80% of its filled states, over all its element's atoms, and its marks are the means around their 10% and 90% points. Its count includes its share of the bonds, so a formally empty shell has one too.", "What a shell has below the lowest energy that is counted, as in the 2s bands of N, O and F, is left out, so its count can be short.", "Energies are from the valence-band top, and states are counted down to −12 eV. A shell may have gaps between its marks, so its centre is a mean and needn't be a level. Weight in a distant band can pull a mark far out, and the centre too.", "The shares of the highest filled and the lowest empty state are means over any states that are degenerate with them. Those within 0.3 eV can differ, since a flatter band nearby can outweigh that state.", "The rest of the states lies in shells that aren't named, such as most elements' outer s, or in no orbital, as between the atoms. Most metals' empty p shells aren't projected on, so their neighbours' counts and shares take in part of that weight.", "The remaining notes are on the crystal's structure and ground state.", "r²SCAN can choose the wrong magnetic order, or give one to a crystal that really has none."], "caution": "The crystal's structure or ground state is in some doubt; see the notes after the results.", "structure": {"cell": {"a": 8.686, "b": 14.099, "c": 5.568}, "sites": [["Ag", "4c", 0.25, 0.25, 0.25], ["Ag", "8f", 0.2075, 0, 0], ["P", "8h", 0, 0.1461, 0.6132], ["O", "4e", 0, 0.25, 0.7358], ["O", "8h", 0, 0.0754, 0.8156], ["O", "16j", 0.1473, 0.139, 0.4618]], "relaxed_in": "r²SCAN", "starting_structure": "a calculated one from the Open Quantum Materials Database"}, "values": {"filled_shells": {"Ag 4d": {"electrons_per_atom": 9.7, "centre_eV": -2.36, "lower_mark_eV": -4.6, "upper_mark_eV": -0.9}, "P 3p": {"electrons_per_atom": 1.1, "centre_eV": -6.52, "lower_mark_eV": -9.9, "upper_mark_eV": -3.0}, "O 2p": {"electrons_per_atom": 5.0, "centre_eV": -4.35, "lower_mark_eV": -7.8, "upper_mark_eV": -1.5}}, "shares_within_0.3_eV_of_the_valence_band_top_percent": {"Ag 4d": 54, "O 2p": 43, "P 3p": 1, "the rest": 3}, "shares_within_0.3_eV_of_the_conduction_band_bottom_percent": {"Ag 4d": 51, "O 2p": 44, "P 3p": 1, "the rest": 4}, "shares_of_the_highest_filled_state_percent": {"Ag 4d": 51, "O 2p": 46, "P 3p": 1, "the rest": 2}, "shares_of_the_lowest_empty_state_percent": {"Ag 4d": 52, "O 2p": 41, "P 3p": 2, "the rest": 5}}, "ground_state": {"method": "r²SCAN", "program": "our DFT code", "energy_above_hull_meV_per_atom": 0, "magnetic_order": "antiferromagnetic"}, "notes_on_the_results": {"notes": ["The remaining notes are on the crystal's structure and ground state.", "The crystal's relaxation began in space group C2/c with 24 atoms in the primitive cell, and ended within 0.03 Å of the higher symmetry of space group Imma.", "Without a U, the gap in r²SCAN of a compound with moments on an open d shell can be several times too narrow."]}, "run_times": {"this_property": ["Our DFT code, r²SCAN single point with density of states (24 atoms, 144 k-points, 968-point k-mesh for the density of states, spin-polarised): 4.4 min on 16 vCPUs (AMD EPYC)."]}}